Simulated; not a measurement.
{"formula": "Mg2Zn3SeS4", "space_group": "I-4m2", "property": "effective masses", "method": {"name": "r²SCAN without spin–orbit coupling or phonons, as the bare bands' conductivity masses, averaged over each edge's carriers at 300 K", "program": "The DFT code and BoltzTraP2 26.3.1", "known_error": "In our tests against HSE06 with spin–orbit coupling, r²SCAN's mean masses were 8% off for the electrons of 12 semiconductors and 13% off for the holes of nine, which were mostly too light."}, "notes": ["A carrier's mass is the harmonic mean over directions.", "The distance to the next band is the least at one k-point, among the states within 0.1 eV of the edge.", "The remaining notes are on the crystal's structure and ground state.", "The gap in r²SCAN is typically 20 to 30% too narrow, by our tests."], "structure": {"cell": {"a": 3.917, "c": 27.898}, "sites": [["Mg", "4e", 0, 0, 0.1925], ["Zn", "2a", 0, 0, 0], ["Zn", "4e", 0, 0, 0.4066], ["Se", "2c", 0, 0.5, 0.25], ["S", "4f", 0, 0.5, 0.0467], ["S", "4f", 0, 0.5, 0.6403]], "relaxed_in": "r²SCAN", "starting_structure": "a calculated one, made by putting other elements into a structure from the Materials Project or the Crystallography Open Database and relaxing it with the learned potential PET-OMat"}, "values": {"electron_mass_mₑ": 0.23, "electron_masses_by_direction_mₑ": {"in the ab plane": 0.23, "along c": 0.24}, "electron_density_of_states_mass_mₑ": 0.22, "effective_density_of_conduction_states_at_300_K_per_cm3": 2.7e+18, "conduction_bottom_at": "Γ", "distance_to_the_next_conduction_band_eV": 0.8, "hole_mass_mₑ": 1.4, "hole_masses_by_direction_mₑ": {"in the ab plane": 1.2, "along c": 2.0}, "hole_density_of_states_mass_mₑ": 3.6, "effective_density_of_valence_states_at_300_K_per_cm3": 1.7e+20, "valence_top_at": "Γ", "distance_to_the_next_valence_band_eV": 0.0}, "ground_state": {"method": "r²SCAN", "program": "dft", "energy_above_hull_meV_per_atom": 41, "magnetic_order": "none"}, "run_times": {"this_property": ["r²SCAN single point with band energies (10 atoms, 49 k-points, bands at 35 k-points): 8 s on 4 vCPUs (AMD EPYC).", "r²SCAN single point with band energies, 5 runs (10 atoms, 49 k-points): from 9 s to 19 s (both of those: bands at 320 k-points) on 16 vCPUs (AMD EPYC), summing to 72 s.", "BoltzTraP2, band interpolation and Boltzmann transport (10 atoms, 6 bands, 566 irreducible k-points): 20 s on 4 vCPUs (AMD EPYC).", "Together these used 21 vCPU-minutes."]}}